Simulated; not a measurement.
{"formula": "Rb2AgInCl6", "space_group": "R-3", "property": "orbital make-up of the electronic states", "method": {"name": "r²SCAN+rVV10, with Löwdin's projections of the states", "program": "our DFT code", "known_error": "In our tests on 61 crystals, our DFT code and VASP agreed within 0.05 eV on a centre and 1 point on a share nine times in ten, but another choice of orbitals often changes a share by 10 to 60% of itself, and typically moves a centre by 0.1 eV, or by 0.3 for an early metal's d and 0.7 for a metal's p."}, "notes": ["Our DFT code projects the states on free atoms' orbitals, made orthogonal by Löwdin's method, and our own script averages over energy, so counts and shares are approximate.", "A shell's centre is the mean energy of the middle 80% of its filled states, over all its element's atoms, and its marks are the means around their 10% and 90% points. Its count includes its share of the bonds, so a formally empty shell has one too.", "Energies are from the valence-band top, and states are counted down to −12 eV, or −17 for Rb 4p, In 5s, In 5p and Cl 3p. A shell may have gaps between its marks, so its centre is a mean and needn't be a level. Weight in a distant band can pull a mark far out, and the centre too.", "The shares of the highest filled and the lowest empty state are means over any states that are degenerate with them. Those within 0.3 eV can differ, since a flatter band nearby can outweigh that state.", "These states are calculated without spin–orbit coupling, which would split In 5p and Rb 4p.", "The remaining notes are on the crystal's structure and ground state.", "r²SCAN+rVV10 puts Cu's and Ag's filled d levels too high, so such a compound's gap is typically 1 to 2 eV too narrow, and can close."], "caution": "Some of these results are doubtful; see the notes after them.", "structure": {"cell": {"a": 7.354, "c": 17.498}, "sites": [["Rb", "6c", 0, 0, 0.2488], ["Ag", "3a", 0, 0, 0], ["In", "3b", 0, 0, 0.5], ["Cl", "18f", 0.0127, 0.4589, 0.2489]], "relaxed_in": "r²SCAN+rVV10", "starting_structure": "a calculated one from the Open Quantum Materials Database"}, "values": {"filled_shells": {"Rb 4p": {"electrons_per_atom": 6.0, "centre_eV": -9.56, "lower_mark_eV": -9.6, "upper_mark_eV": -9.5}, "Ag 4d": {"electrons_per_atom": 9.9, "centre_eV": -1.87, "lower_mark_eV": -3.5, "upper_mark_eV": -0.5}, "In 5s": {"electrons_per_atom": 0.8, "centre_eV": -7.13, "lower_mark_eV": -15.1, "upper_mark_eV": -3.4}, "In 5p": {"electrons_per_atom": 1.4, "centre_eV": null, "lower_mark_eV": null, "upper_mark_eV": -2.3}, "Cl 3p": {"electrons_per_atom": 5.6, "centre_eV": -2.34, "lower_mark_eV": -4.3, "upper_mark_eV": -1.2}}, "shares_within_0.3_eV_of_the_valence_band_top_percent": {"Cl 3p": 49, "Ag 4d": 48, "In 5p": 1, "the rest": 3}, "shares_within_0.3_eV_of_the_conduction_band_bottom_percent": {"In 5s": 40, "Cl 3p": 16, "the rest": 44}, "shares_of_the_highest_filled_state_percent": {"Cl 3p": 52, "Ag 4d": 46, "the rest": 2}, "shares_of_the_lowest_empty_state_percent": {"In 5s": 40, "Cl 3p": 13, "the rest": 47}}, "ground_state": {"method": "r²SCAN+rVV10", "program": "our DFT code", "energy_above_hull_meV_per_atom": 0, "magnetic_order": "none"}, "notes_on_the_results": {"notes": ["Part of In 5p lies far down, among the s bands, which pull its lower mark down to −14.7 eV, and can pull its centre too, which comes out at −8.26 eV, so neither is given as a value.", "The highest energy at which Rb 4p holds most of the states is −9.48 eV, and the next band begins 3.25 eV above that.", "The rest of the states lies in shells that aren't named, such as most elements' outer s, or in no orbital, as between the atoms. At the conduction-band bottom it is so large that the named shells are a poor description. Most metals' empty p shells aren't projected on, so their neighbours' counts and shares take in part of that weight."]}, "run_times": {"this_property": ["Our DFT code, r²SCAN+rVV10 single point with density of states (10 atoms, 5×5×5 k-mesh, 10×10×10 k-mesh for the density of states): 10 s on 16 vCPUs (AMD EPYC)."]}}